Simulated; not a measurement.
{"property": "formation energy and charge levels of a defect in a 2D semiconductor or insulator", "host": "monolayer SnO (litharge type)", "formula": "SnO", "defect": "Al on a site of Sn", "symbol": "Al_Sn", "series": ["Atoms on a site of Sn, in monolayer SnO, with what is put in changing", "Monolayers with Al on the site of a cation, with the host changing"], "method": "Plane-wave PAW DFT in our DFT code, on a free-standing monolayer that repeats only in its plane, with no symmetry and no vibrations. r²SCAN+rVV10 made 80 rough relaxations in a cell of 64 sites at one k-point, from different sites, remade bonds, random moves and net spins, and from the lowest neutral shapes among 120 relaxations in the learned potential PET-MAD and in another. r²SCAN+rVV10 relaxed the lowest few at each charge in the main cell of 100 sites at Γ, and HSE06, which has no dispersion here, relaxed the lowest few of those, and each charge's shape at the next. r²SCAN+rVV10 also tried HSE06's lowest. rev-vdW-DF2 relaxed only r²SCAN+rVV10's lowest, or failing that HSE06's. Each of these three functionals has its own lattice, which is held. Forces were brought under 0.025 eV/Å. The charges from −2 to +2 were tried. The screened hybrid is a single point on HSE06's structure. It is r²SCAN with a share of exact exchange that follows the sheet's calculated screening, from 21% at short range to 100% at long range. Spin–orbit coupling is only in the values that name it, which are single points with any moment along the normal. Each listed charge's lowest state in the main cell was tested by our DFT code's search for lower electronic states. A charged cell is corrected to a lone defect by our own form of the dielectric-slab correction (after Komsa and others, Phys. Rev. X 4, 031044), with r²SCAN+rVV10's static polarisabilities and the far atoms' potentials.", "lab_check_and_known_error": "This kind missed its lab check for levels, sites and ionisation energies, and passed it for the type of doping. The levels were measured by tunnelling in Mo and W dichalcogenides on substrates, while these sheets are free, and are themselves uncertain by 0.1 to 0.35 eV. With spin–orbit shifts added, HSE06's one-electron levels missed 21 measured depths by 0.30 eV on average (14% of the gap, against a mark of 10%), mostly by being shallower, and ordered 87% of clearly different pairs rightly. Its charge transition levels missed 12 by 0.29 eV (15%), the screened hybrid's by 0.27 (14%), and both ordered only 55% rightly. HSE06 had the measured type of doping in 24 of 26 cases, and the site, shape or spin in 10 of 14, some of them measured on thicker crystals, and two hosts' ionisation energies missed by 3% on average. Before doubtful measurements were set aside those were 25 of 29, 10 of 15 and, for three hosts, 6%. No formation energy was checked against a measurement. In r²SCAN+rVV10, and mostly in Mo and W dichalcogenides, a cell about twice as large moved formation energies and levels by 0.02 eV on average (under 1% of the mean energy or gap), though a shallow carrier's can move by 0.2. In that functional VASP repeated 49 formation energies to 0.02 eV on average (0.7% of their mean size), and 99 levels to under 0.01 eV (0.3% of the gap). In 59 cases from across this kind, a search with three times the starts found an HSE06 state that was over 0.1 eV lower (4% of a typical gap) at 10 of 195 charges, by up to 0.85 eV, though at none in a Mo or W dichalcogenide.", "definitions": "A defect counts as named while its guests stay near their sites and no other atom leaves its own by most of a bond. Other defects of the same atoms, such as swaps, weren't searched in full. Charge transition levels are thermodynamic, between the lowest shapes and spins found at each charge, and include the weakly screened energy of charging a sheet in vacuum. Of the band gaps, only the screened hybrid's and G₀W₀'s have that energy too, so a level just beyond another method's edge (a negative depth) can be inside a free sheet's gap. The screened hybrid's depths can be a few tenths of an eV too large, as its gap is mostly wider than G₀W₀'s and lacks spin–orbit coupling. A substrate or a dielectric would narrow the gap, and make donors and acceptors shallower. A carrier spreads over the cell if its mean weight on the outer half of the atoms is over 60% of that on all. A charge that is only such a carrier isn't counted, and a method that doesn't hold a charge has no value for its levels. A defect that is positive at mid-gap acts as a donor, and one that is negative as an acceptor, while a neutral one may still be a deep trap. There two charges are given where a level lies within 0.1 eV, and a neutral defect's spread carrier counts as given up. The screening length is 2π times the in-plane polarisability. One-electron levels are Kohn–Sham eigenvalues above that method's valence band, aligned by the far atoms with no charge correction. They're among the ten bands on either side of the last filled one, less those that spread over the cell. Without spin or spin–orbit coupling each holds two electrons. HSE06's solid reservoirs have r²SCAN+rVV10's cells, which are scaled to its own minimum unless they hold layers, chains or molecules. In a limit that is rich in one of the host's elements, the monolayer sets the other's, and no further compound is considered. A method in which the monolayer is unstable against its elements has no such limits. Heights count from the bent sheet, and nearest atoms are in Å from the defect's middle, with z along the normal. Moments are Hirshfeld's. A small v is a vacancy.", "notes": ["The defects' structures include a slight distortion of the whole sheet.", "Al_Sn(+1) is counted, in r²SCAN+rVV10 and the runs that start from it, with another shape. There: One O lies 0.77 Å along the normal and 0.61 Å sideways from a site of O, with 1 Al at 1.76 Å and 2 Sn at 2.17 and 2.19 Å. From it, that site's other neighbours are 4 O at 2.55, 2.65, 2.75 and 2.96 Å and 1 Sn at 3.42 Å. One O lies 0.77 Å along the normal and 0.61 Å sideways from a site of O, with 1 Al at 1.76 Å and 2 Sn at 2.17 Å. From it, that site's other neighbours are 4 O at 2.55, 2.65, 2.75 and 2.96 Å and 1 Sn at 3.43 Å. One Al lies 0.76 Å inwards from a site of Sn, with 4 O at 1.76 (×2) and 1.80 (×2) Å and 2 Sn at 2.99 Å. Around a taken site of Sn, O–O has closed from 3.76 to 3.21 Å. The sheet bends by 0.4 Å across the cell.", "Al_Sn(-1) is counted, in r²SCAN+rVV10 and the runs that start from it, with another shape. There: One O lies 0.49 Å beyond the sheet's outer plane of atoms, with 1 Al at 1.70 Å and 1 Sn at 2.02 Å. One O lies 0.71 Å along the normal and 0.63 Å sideways from a site of O, with 1 Al at 1.79 Å and 2 Sn at 2.15 Å. From it, that site's other neighbours are 4 O at 2.55, 2.62, 2.71 and 2.91 Å and 1 Sn at 3.23 Å. One Al lies 0.58 Å inwards and 0.34 Å sideways from a site of Sn, with 4 O at 1.70, 1.79 (×2) and 1.84 Å and 1 Sn at 3.02 Å. Around a taken site of Sn, O–O has closed from 3.76 to 3.17 Å. A site of O is empty, and around it O–Sn is 2.21 (×2), 2.22 (×2) and 2.24 (×2) Å, against 2.21 Å in the perfect sheet. Of the host's atoms, these have drawn together: Sn–Sn from 3.76 to 3.16 Å. Of the host's atoms, these have drawn apart: O–Sn from 2.21 to 2.82 Å, O–Sn from 2.21 to 2.88 Å, O–Sn from 2.21 to 2.89 Å and O–Sn from 2.21 to 2.97 Å. The sheet bends by 0.2 Å across the cell.", "At the charge +2, r²SCAN+rVV10 didn't hold a further hole at the defect.", "At the charge -2, HSE06 didn't hold a further electron at the defect, though a run held it with the same atoms as another defect."], "host_values": {"lattice_constants_Å": {"HSE06": [3.778], "r²SCAN+rVV10": [3.755], "rev-vdW-DF2": [3.815]}, "bonds_in_HSE06_Å": {"Sn–O": [2.22]}, "band_gap_eV": {"HSE06": 3.99, "screened hybrid": 5.62, "r²SCAN+rVV10": 3.42, "rev-vdW-DF2": 3.05, "r²SCAN+rVV10 with spin–orbit coupling": 3.41, "G₀W₀ from r²SCAN, on HSE06's structure": 5.5}, "valence_band_from_the_vacuum_eV": {"HSE06": -6.1, "screened hybrid": -7.05, "r²SCAN+rVV10": -5.85, "rev-vdW-DF2": -5.58, "r²SCAN+rVV10 with spin–orbit coupling": -5.86}, "static_screening_length_in_r²SCAN+rVV10_Å": 35.6, "carriers_trapped_by_the_perfect_sheet": {"about": "In the same cells and methods, the sheet with no defect was searched for a pair of holes or of electrons that traps itself, from joined atoms and broken bonds, and in HSE06 for a single carrier, from a few distortions. A positive depth means that they are lower trapped than in the band, and a negative one that the state is metastable. No barrier to trapping was calculated, and none of this was checked against a measurement.", "states": [{"carriers": "an electron", "structure_in_HSE06": "Of the host's atoms, these have drawn apart: O–Sn from 2.22 to 3.40 Å (×2). The sheet bends by 0.2 Å across the cell. The largest moment is 0.62 μB, on Sn.", "transition": "(0/-1)", "below_the_conduction_band_eV": {"HSE06": 0.28, "screened hybrid": 0.99}}, {"carriers": "two electrons", "structure_in_HSE06": "Of the host's atoms, these have drawn together: Sn–Sn from 3.78 to 2.96 Å. Of the host's atoms, these have drawn apart: O–Sn from 2.22 to 3.37 Å (×2) and O–Sn from 2.22 to 3.41 Å (×2). The sheet bends by 0.2 Å across the cell.", "transition": "(0/-2)", "below_the_conduction_band_eV": {"HSE06": 0.14, "screened hybrid": 0.84, "r²SCAN+rVV10": -0.21}}, {"carriers": "a hole", "structure_in_HSE06": "No bond is made or broken. The largest moment is 0.52 μB, on Sn.", "transition": "(+1/0)", "above_the_valence_band_eV": {"HSE06": 0.01, "screened hybrid": 0.78}}, {"carriers": "two holes", "structure_in_HSE06": "One O lies 0.25 Å from the sheet's middle plane, with 1 O at 1.45 Å and 2 Sn at 2.18 and 2.20 Å. A site of O is empty, and around it Sn–Sn is 3.74, 3.85, 3.89, 4.02, 4.16 and 4.33 Å, against 3.54 and 3.78 Å in the perfect sheet. Of the host's atoms, these have drawn apart: O–Sn from 2.22 to 2.68 Å and O–Sn from 2.22 to 2.90 Å. The sheet bends by 0.3 Å across the cell.", "transition": "(+2/0)", "above_the_valence_band_eV": {"HSE06": -1.02, "screened hybrid": -0.39, "r²SCAN+rVV10": -1.55}}]}, "formation_energy_eV_per_formula_unit": {"HSE06": -2.35, "r²SCAN+rVV10": -2.63, "rev-vdW-DF2": -2.62}}, "formation_energy_when_neutral_eV": {"from fcc Al and α-Sn": {"HSE06": -1.49, "r²SCAN+rVV10": -1.34, "rev-vdW-DF2": -1.33}, "on the two limits": "They are lower bounds, since a guest's own compounds with the host's elements may form first, which can raise them by several eV.", "Sn-rich, with Al from fcc Al": {"HSE06": -1.49, "r²SCAN+rVV10": -1.34, "rev-vdW-DF2": -1.33}, "O-rich, with Al from fcc Al": {"HSE06": -3.85, "r²SCAN+rVV10": -3.97, "rev-vdW-DF2": -3.95}}, "charge_with_the_Fermi_level_at_mid_gap": {"HSE06": "+1", "screened hybrid": "+1", "r²SCAN+rVV10": "+1", "rev-vdW-DF2": "+1"}, "charges_stable_within_the_gap": {"HSE06": [1, 0, -1], "screened hybrid": [1, 0, -1]}, "charge_transition_levels": [{"transition": "(+1/0)", "caution": "Some of these results are doubtful; see the notes after them.", "from_the_vacuum_eV": {"HSE06": -3.49, "screened hybrid": -3.58, "r²SCAN+rVV10": -3.73, "rev-vdW-DF2": -3.6, "r²SCAN+rVV10 with spin–orbit coupling": -3.74}, "above_the_valence_band_eV": {"HSE06": 2.61, "screened hybrid": 3.48, "r²SCAN+rVV10": 2.12, "rev-vdW-DF2": 1.98, "r²SCAN+rVV10 with spin–orbit coupling": 2.12}, "below_the_conduction_band_eV": {"HSE06": 1.38, "screened hybrid": 2.14, "r²SCAN+rVV10": 1.3, "rev-vdW-DF2": 1.06, "r²SCAN+rVV10 with spin–orbit coupling": 1.29}, "notes_on_the_results": {"caution": ["At the charge +1, r²SCAN+rVV10 has another shape or spin than HSE06, and rev-vdW-DF2 starts from that."]}}, {"transition": "(0/-1)", "caution": "Some of these results are doubtful; see the notes after them.", "from_the_vacuum_eV": {"HSE06": -3.33, "screened hybrid": -3.36, "r²SCAN+rVV10": -3.21, "rev-vdW-DF2": -3.18, "r²SCAN+rVV10 with spin–orbit coupling": -3.24}, "above_the_valence_band_eV": {"HSE06": 2.77, "screened hybrid": 3.69, "r²SCAN+rVV10": 2.65, "rev-vdW-DF2": 2.4, "r²SCAN+rVV10 with spin–orbit coupling": 2.62}, "below_the_conduction_band_eV": {"HSE06": 1.22, "screened hybrid": 1.93, "r²SCAN+rVV10": 0.77, "rev-vdW-DF2": 0.64, "r²SCAN+rVV10 with spin–orbit coupling": 0.78}, "notes_on_the_results": {"caution": ["At the charge -1, r²SCAN+rVV10 has another shape or spin than HSE06, and rev-vdW-DF2 starts from that. At the charge -1 the same atoms were 0.2 eV lower as another defect, in HSE06, which isn't counted."]}}], "agreement_of_the_methods": "HSE06, r²SCAN+rVV10 and rev-vdW-DF2 agree on the sign of the formation energy from the elements, and span 0.16 eV, or 11% of the largest. HSE06, screened hybrid, r²SCAN+rVV10 and rev-vdW-DF2 agree on its charge at mid-gap. From the vacuum, the 4 functionals' (+1/0) levels span 0.24 eV, or 6% of HSE06's gap. From the vacuum, the 4 functionals' (0/-1) levels span 0.18 eV, or 5% of HSE06's gap.", "states": [{"charge": 1, "method": "HSE06", "net_spin_μB": 0, "structure": "One O lies 0.64 Å along the normal and 0.73 Å sideways from a site of O, with 1 Al at 1.76 Å and 2 Sn at 2.15 and 2.18 Å. From it, that site's other neighbours are 1 Sn at 3.55 Å. One O lies 0.89 Å along the normal and 0.75 Å sideways from a site of O, with 1 Al at 1.76 Å and 2 Sn at 2.06 and 2.32 Å. From it, that site's other neighbours are 1 Sn at 3.28 Å. One Al lies 0.98 Å inwards and 0.16 Å sideways from a site of Sn, with 4 O at 1.76 (×3) and 1.80 Å and 2 Sn at 2.98 Å. Of the host's atoms, these have drawn apart: O–Sn from 2.22 to 2.70 Å and O–Sn from 2.22 to 3.42 Å. The sheet bends by 0.4 Å across the cell.", "Bader_charges_e": ["O -1.50", "O -1.51", "Al +2.55"], "one_electron_levels_in_the_gap_eV": {"HSE06": ["3.59: empty, 70% on Sn, 29% on O", "3.65: empty, 67% on Sn, 31% on O", "3.74: empty, 70% on Sn, 30% on O"], "r²SCAN+rVV10 with spin–orbit coupling": ["2.94 (×4): empty"]}, "charge_correction_eV": 0.76, "nearest_atoms": ["O 1.22 1.14 0.39", "O -0.03 -0.78 -1.14", "Al -0.38 0.61 -0.12", "O -1.94 -0.05 0.38", "O -0.83 2.23 -0.76", "Sn 3.19 0.57 1.13", "Sn 1.74 -1.59 -1.83", "Sn -0.18 -3.25 1.01", "Sn 1.70 2.40 -1.29", "O -1.83 -3.12 -0.25", "O 3.17 -1.00 -0.32", "Sn -2.26 -1.37 -1.31", "O 1.48 -3.18 -0.40", "O 3.50 2.44 -0.07", "O 1.29 4.14 -0.19", "Sn -2.65 2.50 -1.79"], "next_states_found": [{"higher_by_eV": {"HSE06": 0.31}, "net_spin_μB": 0, "structure": "One O lies 0.85 Å along the normal and 0.76 Å sideways from a site of O, with 1 Al at 1.77 Å and 2 Sn at 2.06 and 2.28 Å. From it, that site's other neighbours are 1 Sn at 3.30 Å. One O lies 0.35 Å beyond the sheet's outer plane of atoms, with 1 Al at 1.70 Å and 1 Sn at 2.00 Å. One Al lies 0.86 Å inwards and 0.27 Å sideways from a site of Sn, with 4 O at 1.70, 1.77 and 1.81 (×2) Å and 1 Sn at 3.11 Å. A site of O is empty, and around it Sn–Sn is 3.89, 3.94 and 4.38 Å, against 3.54 and 3.78 Å in the perfect sheet. Of the host's atoms, these have drawn apart: O–Sn from 2.22 to 2.97 Å. The sheet bends by 0.3 Å across the cell."}]}, {"charge": 0, "method": "HSE06", "net_spin_μB": 1, "structure": "One O lies 0.40 Å outwards and 1.39 Å sideways from a site of Sn, with 1 Al at 1.71 Å and 1 Sn at 2.01 Å. From it, that site's other neighbours are 3 O at 2.80 (×2) and 3.33 Å. One Al lies 0.71 Å inwards and 0.13 Å sideways from a site of Sn, with 4 O at 1.71, 1.81 (×2) and 1.83 Å. A site of O is empty, and around it Sn–Sn is 3.57 and 3.75 (×2) Å, against 3.54 and 3.78 Å in the perfect sheet. Those two sites are 2.22 Å apart. Of the host's atoms, these have drawn apart: O–Sn from 2.22 to 3.02 Å. The sheet bends by 0.3 Å across the cell.", "largest_moments_μB": ["Sn 0.34", "Sn 0.34"], "Bader_charges_e": ["O -1.54", "Al +2.54"], "one_electron_levels_in_the_gap_eV": {"HSE06": ["0.04: up, filled, 59% on Sn, 41% on O", "0.09: up, filled, 60% on Sn, 40% on O", "1.96: up, filled, 73% on Sn, 25% on O", "3.86: up, empty, 67% on Sn, 31% on O", "3.92: up, empty, 69% on Sn, 30% on O", "0.05: down, filled, 59% on Sn, 41% on O", "0.10: down, filled, 60% on Sn, 40% on O", "3.20: down, empty, 73% on Sn, 25% on O", "3.87: down, empty, 68% on Sn, 31% on O"], "r²SCAN+rVV10 with spin–orbit coupling": ["0.06 (×2): filled", "0.11 (×2): filled", "1.75: filled", "2.69: empty", "3.27 (×2): empty", "3.37: empty"]}, "nearest_atoms": ["O 0.26 0.00 1.39", "Al -1.01 0.00 0.24", "O -0.91 1.60 -0.58", "O -0.92 -1.61 -0.58", "O -2.83 0.00 0.13", "Sn 2.26 0.00 1.52", "Sn 1.06 1.79 -1.54", "Sn 1.06 -1.79 -1.54", "O 2.54 1.67 0.06", "O 2.54 -1.67 0.06", "Sn -3.07 1.73 -1.37", "Sn -3.07 -1.72 -1.37"], "next_states_found": [{"higher_by_eV": {"HSE06": 0.0}, "net_spin_μB": 1, "structure": "One O lies 0.41 Å beyond the sheet's outer plane of atoms, with 1 Al at 1.70 Å and 1 Sn at 2.01 Å. One O lies 0.72 Å along the normal and 0.61 Å sideways from a site of O, with 1 Al at 1.78 Å and 2 Sn at 2.15 Å. From it, that site's other neighbours are 1 Sn at 3.20 Å. One Al lies 0.57 Å inwards and 0.23 Å sideways from a site of Sn, with 4 O at 1.70, 1.78, 1.80 and 1.83 Å and 1 Sn at 3.04 Å. Around a taken site of Sn, O–O has closed from 3.78 to 3.15 Å. A site of O is empty, and around it Sn–Sn is 3.51, 3.72 and 3.74 Å, against 3.54 and 3.78 Å in the perfect sheet. Of the host's atoms, these have drawn apart: O–Sn from 2.22 to 2.69 Å and O–Sn from 2.22 to 2.96 Å. The sheet bends by 0.3 Å across the cell."}, {"higher_by_eV": {"HSE06": 0.06}, "net_spin_μB": 1, "structure": "One O lies 0.69 Å along the normal and 0.69 Å sideways from a site of O, with 1 Al at 1.77 Å and 2 Sn at 2.16 Å. From it, that site's other neighbours are 1 Sn at 3.53 Å. One O lies 0.84 Å along the normal and 0.79 Å sideways from a site of O, with 1 Al at 1.77 Å and 2 Sn at 2.05 and 2.31 Å. From it, that site's other neighbours are 1 Sn at 3.25 Å. One O lies 0.75 Å along the normal and 0.60 Å sideways from a site of O, with 1 Al at 1.75 Å and 2 Sn at 2.12 and 2.31 Å. From it, that site's other neighbours are 1 Sn at 3.34 Å. One Al lies 0.91 Å inwards and 0.21 Å sideways from a site of Sn, with 4 O at 1.75, 1.77 (×2) and 1.80 Å and 2 Sn at 2.95 and 2.99 Å. Of the host's atoms, these have drawn apart: O–Sn from 2.22 to 2.74 Å. The sheet bends by 0.3 Å across the cell."}]}, {"charge": -1, "method": "HSE06", "net_spin_μB": 0, "structure": "One O lies 0.48 Å along the normal and 0.87 Å sideways from a site of O, with 1 Al at 1.78 Å and 2 Sn at 2.11 and 2.20 Å. From it, that site's other neighbours are 1 Sn at 3.40 Å. One O lies 0.46 Å beyond the sheet's outer plane of atoms, with 1 Al at 1.70 Å and 1 Sn at 2.00 Å. One O lies 0.69 Å along the normal and 0.77 Å sideways from a site of O, with 1 Al at 1.78 Å and 2 Sn at 2.14 Å. From it, that site's other neighbours are 1 Sn at 3.35 Å. One Al lies 0.64 Å inwards and 0.48 Å sideways from a site of Sn, with 4 O at 1.70, 1.78 (×2) and 1.84 Å and 1 Sn at 3.01 Å. A site of O is empty, and around it Sn–Sn is 3.13 and 3.74 (×2) Å, against 3.54 and 3.78 Å in the perfect sheet. Of the host's atoms, these have drawn together: Sn–Sn from 3.78 to 3.13 Å. Of the host's atoms, these have drawn apart: O–Sn from 2.22 to 2.84 Å, O–Sn from 2.22 to 2.94 Å, O–Sn from 2.22 to 3.02 Å and O–Sn from 2.22 to 3.25 Å. The sheet bends by 0.2 Å across the cell.", "Bader_charges_e": ["O -1.50", "O -1.53", "O -1.49", "Al +2.55"], "one_electron_levels_in_the_gap_eV": {"HSE06": ["1.84: filled, 81% on Sn, 18% on O", "3.73: empty, 71% on Sn, 29% on O", "3.78: empty, 70% on Sn, 29% on O", "3.86: empty, 71% on Sn, 29% on O"], "r²SCAN+rVV10 with spin–orbit coupling": ["0.08 (×2): filled", "0.12 (×2): filled", "0.17 (×2): filled", "1.80 (×2): filled", "3.09 (×2): empty", "3.25 (×2): empty"]}, "charge_correction_eV": 0.71, "nearest_atoms": ["O 0.10 1.12 -0.55", "O 1.37 -0.31 1.58", "O -1.64 -0.64 0.59", "Al 0.11 -0.37 0.43", "O 0.32 -1.98 -0.43", "Sn 3.36 -0.12 1.57", "O 3.33 1.52 0.10", "Sn 2.01 1.27 -1.63", "Sn -3.57 0.05 1.22", "Sn -1.59 2.00 -1.46", "Sn -2.00 -1.81 -1.16", "O -3.28 1.70 -0.16", "O -1.46 3.72 -0.23", "Sn 0.07 4.01 1.25", "Sn 2.23 -1.85 -1.55", "O -3.94 -1.67 -0.07", "O 3.70 -1.80 0.12", "O 1.78 4.02 0.10", "O -2.12 -3.65 -0.17", "Sn 0.11 -3.62 1.05"], "next_states_found": [{"higher_by_eV": {"HSE06": 0.13}, "net_spin_μB": 0, "structure": "One O lies 0.51 Å outwards and 1.38 Å sideways from a site of Sn, with 1 Al at 1.71 Å and 1 Sn at 2.01 Å. From it, that site's other neighbours are 3 O at 2.82 (×2) and 3.32 Å. One Al lies 0.70 Å inwards and 0.21 Å sideways from a site of Sn, with 4 O at 1.71, 1.82 (×2) and 1.84 Å. A site of O is empty, and around it Sn–Sn is 3.18 and 3.73 (×2) Å, against 3.54 and 3.78 Å in the perfect sheet. Those two sites are 2.22 Å apart. Of the host's atoms, these have drawn together: Sn–Sn from 3.78 to 3.18 Å. Of the host's atoms, these have drawn apart: O–Sn from 2.22 to 2.89 Å, O–Sn from 2.22 to 2.90 Å and O–Sn from 2.22 to 2.95 Å. The sheet bends by 0.3 Å across the cell."}]}], "lowest_neutral_shapes_of_the_search": [{"method": "r²SCAN+rVV10, roughly, in the small cell", "above_the_lowest_eV": 0.0, "net_spin_μB": 1, "structure": "One O lies 0.35 Å outwards and 1.38 Å sideways from a site of Sn, with 1 Al at 1.71 Å and 1 Sn at 2.02 Å. From it, that site's other neighbours are 3 O at 2.78, 2.80 and 3.35 Å. One Al lies 0.72 Å inwards and 0.09 Å sideways from a site of Sn, with 4 O at 1.71, 1.81 (×2) and 1.83 Å. A site of O is empty, and around it O–Sn is 2.18 (×2), 2.21 (×2) and 2.25 (×2) Å, against 2.21 Å in the perfect sheet. Those two sites are 2.21 Å apart. Of the host's atoms, these have drawn apart: O–Sn from 2.21 to 2.95 Å. The sheet bends by 0.2 Å across the cell."}, {"method": "r²SCAN+rVV10, roughly, in the small cell", "above_the_lowest_eV": 0.01, "net_spin_μB": 1, "structure": "One O lies 1.49 Å along the normal and 0.46 Å sideways from a site of O, with 1 Al at 1.71 Å and 1 Sn at 2.02 Å. From it, that site's other neighbours are 4 O at 2.78, 2.81, 3.04 and 3.09 Å and 2 Sn at 3.35 and 3.49 Å. One Al lies 0.64 Å inwards and 0.12 Å sideways from a site of Sn, with 4 O at 1.71, 1.79, 1.81 and 1.83 Å and 1 Sn at 3.03 Å. Those two sites are 2.21 Å apart. Of the host's atoms, these have drawn apart: O–Sn from 2.21 to 2.91 Å and O–Sn from 2.21 to 3.19 Å. The sheet bends by 0.2 Å across the cell."}, {"method": "r²SCAN+rVV10, roughly, in the small cell", "above_the_lowest_eV": 0.07, "net_spin_μB": 1, "structure": "One Al lies 0.66 Å inwards from a site of Sn, with 4 O at 1.86 (×2) and 1.93 (×2) Å. The sheet bends by 0.2 Å across the cell."}, {"method": "r²SCAN+rVV10, roughly, in the small cell", "above_the_lowest_eV": 0.08, "net_spin_μB": 1, "structure": "One O lies 0.95 Å along the normal and 0.63 Å sideways from a site of O, with 1 Al at 1.74 Å and 2 Sn at 2.10 and 2.44 Å. From it, that site's other neighbours are 4 O at 2.57, 2.70, 2.81 and 3.10 Å and 1 Sn at 3.40 Å. One Al lies 0.77 Å inwards from a site of Sn, with 4 O at 1.74, 1.78 and 1.81 (×2) Å and 2 Sn at 2.98 and 3.04 Å. Those two sites are 2.21 Å apart. Of the host's atoms, these have drawn apart: O–Sn from 2.21 to 2.73 Å and O–Sn from 2.21 to 3.37 Å. The sheet bends by 0.2 Å across the cell."}], "run_times": ["r²SCAN+rVV10 single point in our DFT code (64 atoms): 26 s on 4 vCPUs (AMD EPYC).", "r²SCAN+rVV10 rough relaxations of the search, up to eight in turn, in our DFT code, 16 runs (64 atoms): 103 to 3,753 s each on 4 vCPUs (AMD EPYC 9755).", "relaxations with a learned potential, and not DFT (64 atoms): 5 s on one shared H100.", "relaxations with the learned potential PET-MAD, and not DFT (64 atoms): 246 s on 16 vCPUs (AMD EPYC).", "r²SCAN+rVV10 single point in our DFT code, 5 runs (100 atoms): 32 to 125 s each on 16 vCPUs (AMD EPYC, AMD EPYC 9755, Intel Xeon 6975P-C).", "r²SCAN+rVV10 relaxation in our DFT code, 16 runs (100 atoms): 119 to 554 s each on 16 vCPUs (AMD EPYC 9755, Intel Xeon 6975P-C).", "HSE06 single point in our DFT code (100 atoms): 16 s on one H200.", "HSE06 relaxation in our DFT code, 17 runs (100 atoms): 14 to 54 s each on one H100.", "HSE06 search for a lower electronic state in our DFT code, 4 runs (100 atoms): 39 to 40 s each on one H100.", "r²SCAN+rVV10 search for a lower electronic state in our DFT code, 5 runs (100 atoms): 183 to 407 s each on 16 vCPUs (AMD EPYC 9755, Intel Xeon 6975P-C, Intel Xeon Platinum 8375C).", "screened hybrid single point in our DFT code (100 atoms): 31 s on one H200.", "screened hybrid single point with a search for a lower electronic state in our DFT code, 3 runs (100 atoms): 40 to 93 s each on one H100.", "rev-vdW-DF2 single point in our DFT code (100 atoms): 28 s on 16 vCPUs (AMD EPYC).", "rev-vdW-DF2 relaxation with a search for a lower electronic state in our DFT code, 3 runs (100 atoms): 85 to 323 s each on 16 vCPUs (AMD EPYC 9755, Intel Xeon 6975P-C).", "r²SCAN+rVV10 spin–orbit single point in our DFT code (100 atoms): 14 s on one H100.", "r²SCAN+rVV10 spin–orbit single point with a search for a lower electronic state in our DFT code, 3 runs (100 atoms): 13 to 27 s each on one H100."]}